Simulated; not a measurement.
{"formula": "Cs2CdSn3Se8", "space_group": "P2_12_12_1", "property": "point defect", "of": {"defect": "Al on Sn's site", "site": ["Sn", "4a", 0.2341, 0.4258, 0.9847]}, "method": {"name": "HSE06 supercell at one k-point, with the atoms held where r²SCAN+rVV10 left them after a search in PBEsol, and corrected for its size", "program": "VASP 6.6.1, with our DFT code for the band gap and the permittivities, and pydefect 0.10.1 for the correction", "known_error": "Only two deep acceptors' levels were checked, which were 0.06 and 0.13 eV deeper than measured; it binds localised holes less deeply than our study in r²SCAN, by up to 2 eV in the widest gaps."}, "notes": ["Charges from +1 to −1 were calculated, in a supercell of 112 atoms whose images lie 15.0 Å apart. There, at one mean-value k-point, away from Γ, VASP relaxed 13 defect structures with PBEsol, and then, with r²SCAN+rVV10, the best at each charge that the defect held. A relaxation stops, often at its first step in the second functional, once it is predicted to gain under 4 meV more in the first or 8 meV in the second, and that gain is counted. One that runs out of steps may have up to 50 meV left. The size correction (after Kumagai and Oba) uses a static permittivity taken as 7.8 to 11.7 by axis. In our DFT code's perturbation theory with r²SCAN a polar vibration is too near zero in frequency to fix the permittivity, and that vibration is taken as real and very soft. Of three sites it is on the one that is lowest at a charge of −1, by 0.00 and 0.09 eV in PBEsol. Its other charges were started only there, and on another site its levels may differ.", "This Al has no valence electron left to give once the defect's charge is −1, so at +1 the further holes are on the host's atoms. Only the nearest neighbours are listed, so longer bonds may be left out.", "The remaining notes are on the crystal's structure and ground state.", "The gap in r²SCAN+rVV10 is typically 20 to 30% too narrow, by our tests."], "caution": "Some of these results are doubtful; see the notes after them.", "values": {"host_band_gap_eV": 2.02, "stable_charges": null, "transition_levels": [{"charges": "+1/0", "above_valence_band_eV": null, "below_conduction_band_eV": null}, {"charges": "0/-1", "above_valence_band_eV": null, "below_conduction_band_eV": null}]}, "structure": {"cell": {"a": 7.962, "b": 12.67, "c": 18.559}, "sites": [["Cs", "4a", 0.2442, 0.1844, 0.1565], ["Cs", "4a", 0.249, 0.8787, 0.0499], ["Cd", "4a", 0.0169, 0.9978, 0.3461], ["Sn", "4a", 0.0077, 0.479, 0.6535], ["Sn", "4a", 0.2341, 0.4258, 0.9847], ["Sn", "4a", 0.2393, 0.4433, 0.3231], ["Se", "4a", 0.0088, 0.1163, 0.9499], ["Se", "4a", 0.0151, 0.107, 0.7376], ["Se", "4a", 0.0253, 0.8751, 0.2298], ["Se", "4a", 0.0337, 0.8682, 0.4587], ["Se", "4a", 0.2358, 0.6323, 0.1588], ["Se", "4a", 0.2352, 0.6239, 0.9542], ["Se", "4a", 0.2411, 0.8596, 0.8506], ["Se", "4a", 0.2411, 0.6418, 0.3546]], "relaxed_in": "r²SCAN+rVV10", "starting_structure": "a measured one from the Crystallography Open Database"}, "ground_state": {"method": "r²SCAN+rVV10", "program": "our DFT code", "energy_above_hull_meV_per_atom": 0, "magnetic_order": "none"}, "notes_on_the_results": {"notes": ["VASP then ran HSE06 on four of the defect's structures and on the perfect cell, with the atoms held. Those are the states that were stable in r²SCAN or might become so, and the hybrid hasn't tested any other charge. The valence-band top is the perfect cell's highest level, moved by r²SCAN's step from its k-point to the true top, and the gap of 2.0 eV is HSE06's by our DFT code. These values leave out spin–orbit coupling, which narrows the ground state's gap by 0.08 eV.", "As the Fermi level rises through the gap, the defect's charge seems to go from +1 to 0, then −1. (+1/0) isn't settled: at a charge of 0, the study in r²SCAN, with self-interaction taken out, traps its hole, and the hybrid binds it less than that study does, and by under 0.6 eV if at all, on a structure from that study. The charge of +1 may not be stable at all, since the state at a charge of 0 may lie lower. (0/−1) isn't settled: at a charge of 0, the study in r²SCAN, with self-interaction taken out, traps its hole, and the hybrid binds it less than that study does, and by under 0.6 eV if at all, on a structure from that study. Whatever that state's energy, the charges +1 and −1 cross 0.39 eV above the valence-band top and 1.62 eV below the conduction-band bottom, so the acceptor level is at least that deep.", "Counting from the valence-band top, the study from r²SCAN+rVV10's energies, in the same gap, has (0/−1) at 0.75 eV. That study's energy at a charge of 0 isn't plain r²SCAN's, whose self-interaction tends to spread a carrier. The trapped hole's energy is taken from its orbital, as calculated in the same structure without that carrier.", "At a charge of −1, it has 4 Se at 2.34 to 2.43 Å, where Sn had 4 Se at 2.49 to 2.57 Å. At a charge of +1, it has 4 Se at 2.38 to 2.48 Å, where Sn had 4 Se at 2.49 to 2.57 Å, and lies 0.5 Å off the site, and one Se atom has moved 1.0 Å off its site, and two Se have formed a bond of 2.42 Å.", "With self-interaction taken out, the study in r²SCAN traps a hole 0.75 eV from the valence-band top, at a charge of 0. Methods can differ by half an eV or more on such a carrier, even on one structure.", "These further numbers aren't settled. A state at a charge of 0 isn't counted, since a carrier is bound less than in r²SCAN with its self-interaction taken out. If it is counted, then by HSE06's own states, at +1, 0 and −1, (+1/0) lies 0.35 eV above the valence-band top, and (0/−1) lies 0.44 eV above the valence-band top.", "No starting structure put a second hole into the first one's distortion, so a state with two may lie lower than any here, which would deepen its level or add one."]}, "run_times": {"this_property": ["Our DFT code, r²SCAN single point, 2 runs (56 atoms): 22 s (6 k-points) and 2.6 min (24 k-points) on 16 vCPUs.", "Our DFT code, r²SCAN single point with band energies, 3 runs (56 atoms, 6 k-points): from 2.4 min (bands at 27 k-points) to 6.4 min (bands at 14 k-points) on 16 vCPUs (Intel Xeon), summing to 13 min.", "Our DFT code, HSE06 single point with band energies (56 atoms, 4 k-points, bands at 1 k-point): 24 min on 32 vCPUs (Intel Xeon).", "Our DFT code, r²SCAN single point with band energies (56 atoms, 18 k-points, bands at 4 k-points): 55 s on 16 vCPUs (AMD EPYC).", "Our DFT code, r²SCAN DFPT Γ-point phonons, permittivity and Born charges with their ground state (56 atoms, 12 k-points, 24-point k-mesh for the density and further k-points of its own for the field's response): 31 min on 16 vCPUs (AMD EPYC).", "pydefect, finite-size charge corrections, 23 runs: 2 to 8 s each on 4 vCPUs, summing to 66 s.", "Its runs, timed or not, include those on the perfect crystal, and the semilocal search for the defect's structures."]}}